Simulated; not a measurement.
{"formula": "VPt7", "space_group": "I4/mmm", "property": "optical response and colour of a metal", "method": {"name": "r²SCAN", "program": "dft", "known_error": "In our tests on 21 metals, its reflectance near 633 nm missed the measured one by 4 percentage points in the median, but by 19 to 28 in copper, TiN and AuAl₂, and in an earlier test by 38 in VN."}, "notes": ["The spectrum is that of independent particles, without local fields or spin–orbit coupling. The free electrons' damping isn't calculated, but taken as 0.1 eV. The transitions between bands are smeared by 0.1 eV, and their lifetimes, which would smooth peaks and dips, are left out.", "A reflectance is a flat surface's at normal incidence, and the colour is that of its mirror reflection in daylight. They and ε are means over polarisations. The film is free-standing and has that mean ε, and the sunlight is AM1.5G. The sphere is far smaller than the wavelength, and a value for a range is a mean over photon energy.", "These are the figures of the magnetic order that is given, and can change much with that order. The plasma energy and colour can be far off if the moments are false.", "The lowest plasmon is taken as the first energy at which ε₁ rises through zero with an ε₂ under 2, or under 5 if that zero is sharp.", "The remaining notes are on the crystal's structure and ground state.", "r²SCAN can give a metal moments that are too large, or that the real one lacks, and can choose the wrong order."], "values": {"unscreened_plasma_energy_of_free_electrons_eV": 4.6, "least_unscreened_plasma_energy_over_polarisations_eV": 3.42, "polarisation_of_plasmon_and_onset": "across c", "lowest_plasmon_eV": null, "interband_onset_eV": null, "reflectance_percent": {"450 nm": 68, "550 nm": 70, "633 nm": 74, "650 nm": 74}, "permittivity_at_633_nm": {"ε1": -20, "ε2": 27}, "interband_ε2": {"0.5 eV": 148, "0.75 eV": 111, "1 eV": 73, "1.25 eV": 56, "1.5 eV": 46, "2 eV": 26, "3 eV": 16, "5 eV": 5.5}, "plasmonic_quality_−ε1/ε2_at_633_nm": 0.72, "colour_CIELAB": {"L*": 87, "a*": 1, "b*": 2, "C*": 2}, "sunlight_absorbed_by_an_opaque_piece_percent": 26, "daylight_through_a_10_nm_film_percent": 15, "width_of_hyperbolic_range_eV": 0.0, "absorption_of_a_small_sphere_in_water_um2_per_um3": {"400 to 700 nm": 10, "700 to 1350 nm": 2.3}, "mean_interband_ε2_from_800_to_2500_nm": 82}, "structure": {"cell": {"a": 3.908, "c": 15.733}, "sites": [["V", "2a", 0, 0, 0], ["Pt", "2b", 0, 0, 0.5], ["Pt", "4e", 0, 0, 0.2539], ["Pt", "8g", 0, 0.5, 0.1199]], "relaxed_in": "r²SCAN", "starting_structure": "a calculated one from the Alexandria database"}, "ground_state": {"method": "r²SCAN", "program": "dft", "energy_above_hull_meV_per_atom": 21, "magnetic_order": "ferromagnetic"}, "notes_on_the_results": {"notes": ["The free electrons' plasma energy is 4.60 eV (5.1 across c and 3.4 along c). The plasmon is given for light polarised across c, where the crystal conducts best. That polarisation's ε₁ first rises through zero at 6.96 eV, but with an ε₂ of 4.3 that is too damped to count as a plasmon. With such a loss a zero counts only if its width is under a fifth of its energy, and this one's width is more than that energy. That polarisation has no plasmon up to 24 eV.", "For light polarised across c, the ε₂ of the transitions between bands is already over 1 at 0.3 eV, the lowest energy that is looked at, so no onset is given.", "At 633 nm, depending on the polarisation, it reflects 74% across c and 72% along c, a contrast of 2 points.", "The absorption of a small sphere of it in water has no strong, clear peak between 0.5 and 5 eV, but rises to 96 μm² per μm³ by 5 eV. The sphere's plasmon needs ε₁ near −3.5 and a small ε₂.", "From 6.96 eV to 7.31 eV, ε₁ is negative for one polarisation and positive for another, and that is the widest of several such stretches. But to count as hyperbolic it has to be larger in size than ε₂ in both, and no such range is 0.05 eV wide. Within that stretch it comes nearest at 7.23 eV, where ε is 0.12 + 4.3i across c and −0.12 + 4.2i along c."]}, "run_times": {"this_property": ["r²SCAN single point with independent-particle optics (8 atoms, 800 k-points, 78 empty bands, spin-polarised): 49 min on 4 vCPUs (AMD EPYC)."]}}